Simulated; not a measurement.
{"formula": "CsLi2BaBr5", "space_group": "P4/mmm", "property": "Bader charges", "method": {"name": "r²SCAN+rVV10, with Bader's analysis of the density", "program": "our DFT code", "known_error": "In our tests on over 100 crystals, our DFT code's and VASP's mean charges of an element differed by 0.01 e in the median, and by about 0.3 e at most, in perchlorates, where our DFT code's match a calculation with all the electrons."}, "notes": ["A Bader charge is not an oxidation state: in a salt it's usually smaller, and in an alloy it also counts how the atoms share the space.", "Our own script averages the atoms' charges, and gives any maximum of the density on a bond between two like atoms of a non-metal or metalloid to those atoms.", "The remaining notes are on the crystal's structure and ground state.", "The gap of a halide in r²SCAN+rVV10 is typically 25 to 35% too narrow, by our tests."], "values": {"mean_charges_e": {"Cs": 0.86, "Li": 0.91, "Ba": 1.56, "Br": -0.85}, "mean_basin_volumes_Å3": {"Cs": 39.2, "Li": 4.0, "Ba": 27.0, "Br": 40.3}}, "structure": {"cell": {"a": 5.279, "c": 9.999}, "sites": [["Cs", "1a", 0, 0, 0], ["Li", "2h", 0.5, 0.5, 0.2462], ["Ba", "1b", 0, 0, 0.5], ["Br", "1c", 0.5, 0.5, 0], ["Br", "4i", 0, 0.5, 0.3021]], "relaxed_in": "r²SCAN+rVV10", "starting_structure": "a calculated one from the Alexandria database"}, "ground_state": {"method": "r²SCAN+rVV10", "program": "our DFT code", "energy_above_hull_meV_per_atom": 8, "magnetic_order": "none"}, "run_times": {"this_property": ["Our DFT code, r²SCAN+rVV10 single point with Bader charges (9 atoms, 150 k-points): 16 s on 4 vCPUs (Intel Xeon)."]}}